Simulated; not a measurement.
{"formula": "FeNiPd4", "space_group": "C2/m", "property": "magnetic moments under pressure", "method": {"name": "r²SCAN, from cells of slightly less and more volume with the shape and atoms relaxed, at 0 K", "program": "dft", "known_error": "In our tests of r²SCAN on three strongly magnetic metals, the net moment's fall with pressure was within 12% of the measured one in two of them, but three times too small in YFe₂, and in 29 crystals whose d ln m/d ln V was 1 or more, another meta-GGA found no magnetic order in half, and typically differed by a factor of two in the rest."}, "notes": ["The remaining notes are on the crystal's structure and ground state.", "r²SCAN puts the magnetic metals Cr, Fe and Co too low in energy beside many of their compounds, so one that has been made can seem unstable, most of all where that element is among its competing phases.", "r²SCAN can give a metal moments that are too large, or that the real one lacks, and can choose the wrong order."], "caution": "The crystal's structure or ground state is in some doubt; see the notes after the results.", "values": {"log_moment_slope_with_log_volume": 0.19, "hydrostatic_bulk_modulus_GPa": 178}, "structure": {"cell": {"a": 13.727, "b": 2.728, "c": 4.759, "beta": 109.88}, "sites": [["Fe", "2a", 0, 0, 0], ["Ni", "2d", 0, 0.5, 0.5], ["Pd", "4i", 0.1591, 0, 0.8276], ["Pd", "4i", 0.3411, 0, 0.6712]], "relaxed_in": "r²SCAN", "starting_structure": "a calculated one from the Alexandria database"}, "ground_state": {"method": "r²SCAN", "program": "dft", "energy_above_hull_meV_per_atom": 60, "magnetic_order": "ferromagnetic", "kind_of_order_is_decided_in_this_method": false}, "notes_on_the_results": {"notes": ["With 2% less and more volume (steps of 0.02 in ln V), and the shape and atoms relaxed, in the same magnetic order, the pressure changes by +3.76 and −3.37 GPa, which is a bulk modulus of 178 GPa. Each 1% of volume changes a by 0.29%, b by 0.34% and c by 0.37%, and the angles too.", "The integral of the spin density's size, which is 1.00 μB per atom, changes by −0.39% when squeezed and by +0.38% when stretched, so d ln m/d ln V is 0.19. The net moment changes by −0.017 and +0.016 μB per formula unit.", "The remaining notes are on the crystal's structure and ground state.", "The crystal lies 60 meV per atom above another structure of this formula, one built by analogy with a form of NiPd₄Al, in space group Cmmm.", "The magnetic order is undecided, since the lowest states are too close to rank with confidence."]}, "run_times": {"this_property": ["r²SCAN relaxation in a fixed cell, 9 runs (6 atoms, 1,188 k-points, spin-polarised): from 23 s (1 step) to 68 s (3 steps) on 16 vCPUs (Intel Xeon), summing to 6.7 min."]}}